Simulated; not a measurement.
{"material": "amorphous SiO₂/largely crystalline HfO₂ with an oxide layer of 50% Ba and 50% Mg, at 10.9×10¹⁴ cations/cm²", "family": "thinner and thicker dipole layers between amorphous silica and largely crystalline hafnia", "design": {"dopant": "Ba", "codopant": "Mg", "share": 50, "cations": 12}, "added_cations_1e14_per_cm2": {"Ba": 5.44, "Mg": 5.44}, "method": "Learned potentials made this structure. NEP89 quenched the two films, and PET-MAD relaxed them, and then, with every mass set to 25 u, melted the middle of the stack at 5000 K, held it at 3200 K for 4.5 ps, cooled it to 1400 K in 9 ps and then to 100 K, and relaxed it. r²SCAN at 500 eV (PAW, Γ point, dipole correction) then relaxed it for up to 12 steps, towards 0.12 eV/Å. Atoms tagged 0 stayed where the potentials put them, and those tagged 2 moved as one body. The undoped stacks' and crystalline oxides' values were calculated beforehand in the DFT code, with the same PAW files. A threshold shift is the vacuum step of a blank, which is the same stack with a layer of HfO₂, less this stack's. The blank's layer has as many cations as this one. What HSE06 adds to the blank is taken from a blank with eight. No cell was tested for whether bonds still join the silica to the hafnia.", "check_against_measurements": "At this dose the method failed its check. With La, Al and Y, mean shifts from the blank were 0.37 V off, where predicting no shift gives 0.29, though the three came out in the measured order. From the stack with no layer, which wasn't the check's zero, they were 0.20 V off. The measured values were interpolated or scaled from other doses, and the other elements and quantities are unchecked at this one. No measured shift was compared for Ba. Measured with Mg alone, in other stacks: −0.2 V (Ritzenthaler et al., ICICDT 2015) and −0.5 V (Sato et al., VLSI Symposium 2008), both at unknown doses.", "limits": "There is no silicon channel, gate metal or fixed charge, and the layer was put at the interface by hand. The potentials have no explicit long-range electrostatics. PET-MAD's energies favour large dipoles more than r²SCAN's do, so it probably exaggerates differences between layers. The slab's free faces can set its gap. The melt's height is fixed by an assumed volume for each oxide, which the added thickness mostly repeats.", "note": "This is one small glass. Its step scatters from glass to glass by 0.6 to 1.2 V, depending on the layer, so only the mean of many is a prediction. A state's shares are as the DFT code divides it among the atoms, and another division would give other shares.", "zero_of_the_shifts": "The blank only adds HfO₂ to HfO₂, which should shift nothing, yet its vacuum step lies 0.41 ± 0.05 V from that of the stack with no layer, for an unknown cause. So the zero of these shifts is unsure by about that much, and those from the blank were mostly more negative than the measured ones.", "threshold_shift_of_all_cells_V": {"mean": -1.386, "standard_error": 0.094, "cells": 127, "mean_from_the_stack_with_no_layer": -0.976}, "r2SCAN": {"vacuum_step_hafnia_less_silica_eV": 0.512, "slab_gap_eV": 3.337, "highest_filled_state_shares": {"O": 0.93, "Si": 0.0, "Hf": 0.03, "Ba": 0.03, "Mg": 0.01}, "lowest_empty_state_shares": {"O": 0.7, "Si": 0.19, "Hf": 0.0, "Ba": 0.1, "Mg": 0.01}, "threshold_shift_V": -1.865, "largest_force_left_eV_per_angstrom": 0.095, "dopants": {"Ba": {"effective_coordination_number": 5.37, "oxygen_bond_angstrom": 2.697, "share_of_its_oxygens_on_Si": 0.55, "share_of_its_oxygens_on_Hf": 0.48}, "Mg": {"effective_coordination_number": 4.23, "oxygen_bond_angstrom": 2.023, "share_of_its_oxygens_on_Si": 0.36, "share_of_its_oxygens_on_Hf": 0.59}}, "Si_O_Si_bridges": 42, "oxygens_on_one_Si": 12, "O_O_bonds": 0}, "structure_from_the_learned_potentials": {"cell_angstrom": [10.5, 10.5, 30.0], "elements": "O O O O Si Si O Si Si Si Si O O Si O O O O Si O O O Si O O O Si Si O Si Si Si Si O O O O Si O O O Si O Si O O O O Si O O O O O O Si Si O Si O O O O O Si O O O O Si O O Hf O O O O O O O O O O O O O O Hf O Hf O Hf O O Hf O O O O O Hf Hf O Hf O O O O O Hf O Hf Hf Hf O Hf O Hf O Hf O O O O O O Hf Hf Hf O Hf O O O Hf Hf Hf O O O O Hf Hf O O Ba Ba Mg O Ba Mg O O Ba O O O O Mg O Mg Ba Mg O Ba Mg O O", "tags": "111001101011111101001001001001000101011101111011100000110100111010100101112111121122211222112212121121212222222112221212121211122212112121121112111111111111111111111111", "positions_angstrom": [[0.193, 1.469, 10.736], [9.06, 9.918, 12.886], [1.659, 3.639, 10.838], [1.158, 9.436, 7.236], [10.282, 9.322, 8.042], [0.051, 9.262, 13.115], [4.246, 0.813, 12.615], [3.871, 9.848, 6.55], [0.747, 2.652, 11.764], [7.702, 5.45, 6.501], [3.847, 0.2, 9.408], [4.112, 6.823, 10.84], [0.911, 6.104, 10.883], [6.467, 0.73, 15.545], [4.116, 8.758, 12.673], [9.832, 3.32, 12.178], [6.388, 6.367, 6.302], [1.125, 9.943, 12.056], [8.786, 3.986, 8.894], [4.925, 8.612, 6.38], [10.259, 4.546, 9.184], [4.45, 1.598, 8.871], [5.206, 7.167, 7.063], [7.893, 1.508, 11.719], [5.641, 7.363, 8.628], [8.546, 9.056, 5.462], [3.988, 7.124, 12.45], [4.771, 2.083, 7.358], [7.656, 3.997, 5.767], [1.189, 4.85, 9.873], [1.164, 9.407, 5.624], [3.706, 4.853, 7.958], [9.131, 0.048, 5.865], [4.821, 4.922, 9.147], [3.899, 6.18, 7.023], [8.031, 3.559, 10.224], [9.299, 10.493, 7.495], [3.778, 1.167, 16.463], [4.206, 10.41, 17.351], [5.022, 6.379, 13.376], [9.624, 7.906, 7.581], [7.712, 0.361, 12.845], [2.424, 6.838, 12.907], [8.271, 3.104, 11.76], [4.876, 9.966, 10.402], [0.422, 7.996, 5.216], [2.419, 0.403, 10.113], [6.664, 6.174, 10.741], [5.348, 6.294, 9.888], [3.931, 3.467, 7.126], [6.352, 2.299, 7.226], [4.395, 0.877, 6.315], [0.125, 0.099, 5.158], [2.744, 9.601, 5.365], [9.497, 0.259, 16.266], [0.936, 0.068, 10.563], [9.46, 7.758, 5.946], [10.359, 7.737, 12.557], [7.792, 2.586, 6.572], [8.871, 6.288, 5.726], [5.338, 6.902, 16.558], [7.527, 3.963, 12.866], [6.567, 9.81, 12.305], [8.246, 1.367, 5.583], [4.94, 10.012, 12.041], [8.867, 2.793, 7.784], [0.295, 5.364, 13.534], [2.251, 5.004, 8.657], [7.91, 5.144, 8.107], [0.898, 6.417, 12.518], [3.472, 9.816, 8.138], [0.053, 9.516, 9.638], [1.966, 2.599, 19.004], [3.418, 5.944, 21.212], [1.456, 9.476, 24.839], [0.084, 5.841, 17.326], [1.268, 9.113, 17.367], [2.78, 5.82, 16.808], [3.124, 7.699, 18.963], [6.699, 5.977, 24.842], [2.863, 9.358, 21.194], [3.459, 4.428, 18.918], [1.771, 7.725, 23.022], [9.514, 9.48, 24.789], [9.51, 5.985, 24.796], [8.355, 1.188, 19.015], [0.756, 7.359, 19.818], [5.551, 0.728, 24.41], [4.301, 4.235, 22.829], [8.143, 5.981, 23.32], [5.267, 9.608, 20.43], [4.253, 7.79, 20.663], [4.301, 0.728, 22.824], [7.026, 4.23, 23.026], [1.662, 6.014, 18.508], [7.026, 0.729, 23.026], [6.274, 4.457, 20.49], [4.257, 5.988, 24.787], [8.722, 5.947, 21.085], [0.026, 9.74, 20.063], [5.555, 4.229, 24.413], [4.141, 0.697, 20.682], [7.025, 7.729, 23.028], [4.349, 4.132, 20.697], [1.774, 0.728, 23.022], [9.553, 0.729, 22.836], [9.513, 2.479, 24.791], [6.7, 9.479, 24.842], [1.771, 4.232, 23.016], [2.889, 9.477, 23.306], [4.258, 9.48, 24.779], [9.366, 0.756, 20.671], [1.783, 9.242, 19.242], [0.308, 0.727, 24.417], [9.552, 4.232, 22.837], [5.55, 7.728, 24.414], [3.29, 2.504, 17.253], [0.309, 4.228, 24.417], [8.445, 7.535, 18.934], [0.306, 7.726, 24.42], [8.31, 9.498, 21.217], [1.455, 5.974, 24.84], [5.779, 7.045, 19.691], [1.456, 2.481, 24.833], [8.72, 4.066, 19.022], [3.035, 2.586, 21.15], [9.065, 1.886, 17.134], [2.891, 5.979, 23.308], [8.141, 9.479, 23.318], [4.258, 2.48, 24.778], [9.833, 3.988, 20.667], [6.7, 2.479, 24.838], [5.3, 2.114, 19.982], [0.633, 2.096, 17.605], [8.143, 2.479, 23.316], [9.496, 7.906, 20.589], [2.89, 2.48, 23.304], [7.082, 1.565, 16.777], [8.35, 2.545, 21.25], [9.553, 7.726, 22.836], [0.314, 2.18, 20.415], [4.732, 5.14, 17.131], [7.283, 5.834, 19.447], [4.3, 7.728, 22.826], [6.515, 9.65, 15.667], [1.442, 3.893, 15.542], [8.185, 7.894, 10.758], [6.213, 6.155, 14.949], [2.551, 0.683, 19.372], [6.575, 9.517, 18.292], [0.9, 0.132, 16.234], [7.26, 1.168, 14.14], [8.14, 6.008, 15.268], [9.404, 8.072, 16.312], [6.742, 4.948, 17.755], [2.539, 0.77, 15.42], [4.976, 1.432, 15.332], [1.572, 2.204, 13.033], [8.953, 4.626, 14.152], [9.31, 3.452, 15.826], [7.111, 2.759, 19.653], [3.475, 8.325, 15.915], [8.71, 4.969, 16.946], [5.103, 4.446, 15.389], [5.063, 3.339, 13.255], [2.483, 0.574, 13.483], [1.018, 4.441, 19.633], [0.75, 9.412, 14.511]]}, "structure_after_r2SCAN": {"cell_angstrom": [10.5, 10.5, 30.0], "elements": "O O O O Si Si O Si Si Si Si O O Si O O O O Si O O O Si O O O Si Si O Si Si Si Si O O O O Si O O O Si O Si O O O O Si O O O O O O Si Si O Si O O O O O Si O O O O Si O O Hf O O O O O O O O O O O O O O Hf O Hf O Hf O O Hf O O O O O Hf Hf O Hf O O O O O Hf O Hf Hf Hf O Hf O Hf O Hf O O O O O O Hf Hf Hf O Hf O O O Hf Hf Hf O O O O Hf Hf O O Ba Ba Mg O Ba Mg O O Ba O O O O Mg O Mg Ba Mg O Ba Mg O O", "tags": "111001101011111101001001001001000101011101111011100000110100111010100101112111121122211222112212121121212222222112221212121211122212112121121112111111111111111111111111", "positions_angstrom": [[0.168, 1.427, 10.736], [9.072, 9.854, 12.899], [1.657, 3.578, 10.795], [1.158, 9.436, 7.236], [10.282, 9.322, 8.042], [0.073, 9.212, 13.126], [4.208, 0.693, 12.642], [3.871, 9.848, 6.55], [0.75, 2.609, 11.749], [7.702, 5.45, 6.501], [3.837, 0.2, 9.415], [4.131, 6.718, 10.833], [0.91, 6.055, 10.905], [6.43, 0.611, 15.513], [4.209, 8.626, 12.657], [9.844, 3.308, 12.143], [6.388, 6.367, 6.302], [1.12, 9.87, 12.025], [8.786, 3.986, 8.894], [4.925, 8.612, 6.38], [10.259, 4.553, 9.165], [4.45, 1.598, 8.871], [5.206, 7.167, 7.063], [7.951, 1.445, 11.704], [5.641, 7.363, 8.628], [8.546, 9.056, 5.462], [4.03, 7.005, 12.445], [4.771, 2.083, 7.358], [7.656, 3.997, 5.767], [1.189, 4.82, 9.874], [1.164, 9.407, 5.624], [3.706, 4.853, 7.958], [9.131, 0.048, 5.865], [4.858, 4.908, 9.103], [3.899, 6.18, 7.023], [8.037, 3.531, 10.219], [9.299, 10.493, 7.495], [3.756, 1.028, 16.473], [4.187, 10.224, 17.287], [5.037, 6.217, 13.363], [9.624, 7.906, 7.581], [7.722, 0.306, 12.836], [2.457, 6.768, 12.904], [8.283, 3.048, 11.75], [4.843, 9.934, 10.4], [0.422, 7.996, 5.216], [2.396, 0.415, 10.085], [6.71, 6.147, 10.701], [5.383, 6.267, 9.872], [3.931, 3.467, 7.126], [6.352, 2.299, 7.226], [4.395, 0.877, 6.315], [0.125, 0.099, 5.158], [2.744, 9.601, 5.365], [9.452, 0.1, 16.226], [0.932, 0.041, 10.564], [9.46, 7.758, 5.946], [10.39, 7.668, 12.61], [7.792, 2.586, 6.572], [8.871, 6.288, 5.726], [5.298, 6.858, 16.566], [7.524, 3.868, 12.871], [6.589, 9.771, 12.246], [8.246, 1.367, 5.583], [4.946, 9.929, 12.041], [8.867, 2.793, 7.784], [0.33, 5.284, 13.558], [2.251, 5.004, 8.657], [7.91, 5.144, 8.107], [0.926, 6.344, 12.548], [3.472, 9.816, 8.138], [0.045, 9.492, 9.634], [1.905, 2.347, 19.023], [3.335, 5.696, 21.188], [1.4, 9.215, 24.811], [0.076, 5.621, 17.33], [1.239, 8.964, 17.35], [2.743, 5.687, 16.801], [3.065, 7.473, 18.945], [6.642, 5.717, 24.814], [2.802, 9.102, 21.164], [3.418, 4.291, 18.91], [1.714, 7.465, 22.994], [9.457, 9.22, 24.762], [9.454, 5.724, 24.769], [8.297, 0.922, 18.97], [0.699, 7.122, 19.799], [5.495, 0.467, 24.383], [4.244, 3.974, 22.801], [8.086, 5.72, 23.292], [5.201, 9.345, 20.37], [4.196, 7.532, 20.641], [4.244, 0.467, 22.796], [6.97, 3.969, 22.998], [1.644, 5.779, 18.547], [6.969, 0.468, 22.998], [6.214, 4.18, 20.411], [4.2, 5.727, 24.759], [8.665, 5.683, 21.049], [-0.066, 9.482, 20.002], [5.498, 3.969, 24.386], [4.087, 0.433, 20.662], [6.968, 7.469, 23.001], [4.294, 3.891, 20.68], [1.718, 0.467, 22.994], [9.497, 0.469, 22.808], [9.456, 2.218, 24.763], [6.643, 9.219, 24.814], [1.715, 3.971, 22.989], [2.832, 9.216, 23.278], [4.201, 9.22, 24.751], [9.28, 0.488, 20.642], [1.716, 9.007, 19.248], [0.252, 0.467, 24.389], [9.496, 3.971, 22.809], [5.494, 7.468, 24.387], [3.269, 2.314, 17.337], [0.252, 3.968, 24.39], [8.392, 7.287, 18.907], [0.25, 7.466, 24.392], [8.243, 9.232, 21.189], [1.399, 5.714, 24.812], [5.678, 6.744, 19.623], [1.399, 2.221, 24.805], [8.656, 3.797, 18.976], [2.968, 2.345, 21.104], [9.014, 1.707, 17.127], [2.835, 5.718, 23.281], [8.084, 9.219, 23.29], [4.202, 2.219, 24.75], [9.757, 3.715, 20.64], [6.643, 2.218, 24.81], [5.229, 1.856, 19.969], [0.598, 1.845, 17.583], [8.087, 2.218, 23.289], [9.432, 7.656, 20.571], [2.834, 2.22, 23.276], [7.04, 1.432, 16.752], [8.281, 2.283, 21.216], [9.497, 7.466, 22.808], [0.238, 1.91, 20.386], [4.696, 5.094, 17.184], [7.241, 5.585, 19.425], [4.244, 7.467, 22.798], [6.496, 9.531, 15.549], [1.448, 3.728, 15.581], [8.28, 7.827, 10.859], [6.207, 6.06, 14.996], [2.496, 0.428, 19.353], [6.464, 9.183, 18.193], [0.876, 0.079, 16.327], [7.209, 1.112, 14.108], [8.145, 5.889, 15.25], [9.445, 7.904, 16.354], [6.748, 4.848, 17.666], [2.496, 0.722, 15.441], [4.944, 1.332, 15.342], [1.575, 2.136, 13.008], [8.959, 4.495, 14.173], [9.298, 3.283, 15.807], [7.045, 2.469, 19.627], [3.351, 8.177, 15.867], [8.708, 4.804, 16.94], [5.01, 4.365, 15.448], [5.072, 3.205, 13.348], [2.443, 0.492, 13.53], [0.949, 4.181, 19.614], [0.818, 9.397, 14.489]]}, "run_times": ["melt and quench of 2 cells with the learned potential PET-MAD, 64 runs (168 atoms): 2,081 to 5,093 s each on 4 vCPUs (AMD EPYC, Intel Xeon).", "r²SCAN relaxation, 127 runs (168 atoms): 87 to 958 s each on 16 vCPUs (AMD EPYC, Intel Xeon).", "HSE06 single point, 4 runs (168 atoms): 447 to 773 s each on 16 vCPUs (AMD EPYC, Intel Xeon)."]}